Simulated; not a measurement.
{"formula": "Sr2Ga2S5", "space_group": "Pbca", "property": "phonon spectrum", "method": {"name": "harmonic phonons by finite displacements in r²SCAN", "program": "The DFT code for the forces and phonopy 4.13 for the interpolation, with our own scripts for the force constants and sums", "known_error": "In our tests of r²SCAN on insulators without moments, the highest optical frequency at Γ, without any longitudinal shift, was typically 1.3% from the measured one (91 crystals) and the entropy at 298 K 1.2% (62), with nine in ten within about 6 and 4%, but one soft polar mode was 30% too low."}, "notes": ["The force constants are from frozen waves at 2 distinct wavevectors, on a superlattice that is at least 16 Å across.", "The LO–TO splitting is from Born charges and ε∞ found by perturbation theory with r²SCAN.", "The optical frequencies at Γ are without the shift of the longitudinal modes.", "The sums over the modes are given whether or not the crystal survives to each temperature, and leave out anharmonicity and thermal expansion.", "An instability between the calculated wavevectors could be missed, as could a weak one to a uniform strain.", "The Debye temperature is that of a Debye spectrum with the same mean frequency, and can lie far from the usual one, which rests on the sound waves.", "The dispersion's lines are in the reciprocal axes of the conventional cell, and run from Γ up to the wave that doubles the primitive cell. A point with * is interpolated, which is least sure for the lowest branches, and can make a real mode imaginary. At ζ = 0 the longitudinal modes have their shift for that direction. Only the lowest and the highest modes are listed, and … stands for the rest.", "Wavevectors q are in the reciprocal axes of the conventional cell.", "The remaining notes are on the crystal's structure and ground state.", "The gap in r²SCAN is typically 20 to 30% too narrow, by our tests."], "structure": {"cell": {"a": 11.202, "b": 12.569, "c": 12.065}, "sites": [["Sr", "8c", -0.0005, 0.1972, 0.0236], ["Sr", "8c", 0.2478, 0.191, 0.7455], ["Ga", "8c", 0.06, 0.5485, 0.2039], ["Ga", "8c", 0.2245, 0.0273, 0.4633], ["S", "8c", 0.0067, 0.7181, 0.2235], ["S", "8c", 0.0709, 0.5635, 0.8834], ["S", "8c", 0.0964, 0.0243, 0.8788], ["S", "8c", 0.2355, 0.2045, 0.4851], ["S", "8c", 0.2484, 0.0396, 0.1375]], "relaxed_in": "r²SCAN", "starting_structure": "a measured one from the Crystallography Open Database"}, "values": {"has_imaginary_modes": false, "highest_frequency_cm-1": 403, "optical_frequencies_at_gamma_cm-1": [52, 52, 57, 59, 59, 59, 60, 62, 64, 65, 66, 67, 70, 71, 71, 72, 74, 76, 78, 78, 78, 80, 80, 81, 81, 82, 83, 83, 84, 87, 88, 89, 91, 91, 92, 92, 92, 92, 94, 94, 94, 97, 97, 98, 98, 99, 99, 100, 102, 102, 103, 104, 104, 105, 106, 108, 108, 113, 115, 115, 118, 118, 119, 120, 120, 122, 123, 124, 124, 125, 126, 127, 128, 131, 132, 133, 133, 134, 136, 137, 137, 138, 139, 140, 145, 145, 146, 146, 148, 148, 151, 153, 154, 155, 155, 155, 158, 158, 159, 159, 160, 164, 168, 168, 169, 169, 172, 173, 175, 178, 181, 182, 184, 186, 189, 189, 190, 190, 193, 193, 194, 195, 197, 199, 201, 205, 205, 207, 209, 209, 210, 211, 216, 219, 220, 220, 221, 221, 223, 226, 227, 246, 247, 247, 249, 249, 252, 252, 253, 291, 291, 292, 292, 292, 292, 292, 294, 294, 294, 294, 298, 298, 299, 300, 301, 302, 302, 304, 305, 308, 310, 322, 323, 325, 326, 328, 329, 331, 333, 334, 337, 337, 343, 345, 345, 351, 352, 355, 357, 358, 359, 360, 361, 361, 361, 363, 364, 366, 369, 371, 372, 372, 374, 375, 376, 380, 381, 382, 383, 385, 388, 396, 399], "highest_longitudinal_frequency_at_gamma_cm-1": 403, "frequencies_at_zone_boundary_cm-1": {"q = (1/2, 1/2, 1/2)": [49, 49, 49, 49, 53, 53, 53, 53, 60, 60, 60, 60, 60, 60, 60, 60, 71, 71, 71, 71, 77, 77, 77, 77, 84, 84, 84, 84, 86, 86, 86, 86, 90, 90, 90, 90, 92, 92, 92, 92, 95, 95, 95, 95, 97, 97, 97, 97, 103, 103, 103, 103, 103, 103, 103, 103, 109, 109, 109, 109, 110, 110, 110, 110, 121, 121, 121, 121, 123, 123, 123, 123, 126, 126, 126, 126, 128, 128, 128, 128, 139, 139, 139, 139, 140, 140, 140, 140, 149, 149, 149, 149, 150, 150, 150, 150, 154, 154, 154, 154, 155, 155, 155, 155, 163, 163, 163, 163, 173, 173, 173, 173, 182, 182, 182, 182, 189, 189, 189, 189, 195, 195, 195, 195, 199, 199, 199, 199, 206, 206, 206, 206, 206, 206, 206, 206, 224, 224, 224, 224, 226, 226, 226, 226, 251, 251, 251, 251, 252, 252, 252, 252, 293, 293, 293, 293, 294, 294, 294, 294, 296, 296, 296, 296, 302, 302, 302, 302, 308, 308, 308, 308, 314, 314, 314, 314, 324, 324, 324, 324, 335, 335, 335, 335, 345, 345, 345, 345, 353, 353, 353, 353, 359, 359, 359, 359, 363, 363, 363, 363, 371, 371, 371, 371, 375, 375, 375, 375, 387, 387, 387, 387, 391, 391, 391, 391]}, "dispersion_cm-1": {"(ζ, 0, 0)": {"ζ = 0": [0, 0, 0, 52, 52, 57, 59, 59, 59, 60, 62, 64, 65, 67, 68, 70, 71, "…", 383, 385, 388, 398, 399], "ζ = 1/4*": [16, 21, 31, 49, 54, 55, 56, 57, 59, 60, 62, 62, 64, 65, 68, "…", 383, 388, 390, 396, 398], "ζ = 1/2*": [33, 33, 40, 40, 53, 53, 56, 56, 57, 57, 63, 63, 65, 65, 69, 69, 71, 71, 74, 74, 76, 76, 77, 77, 79, 79, 80, 80, 84, 84, "…", 378, 378, 382, 382, 382, 382, 393, 393, 393, 393]}, "(0, ζ, 0)": {"ζ = 0": [0, 0, 0, 52, 52, 57, 59, 59, 59, 60, 62, 64, 65, 66, 67, 70, 71, "…", 385, 388, 396, 399, 403], "ζ = 1/4*": [15, 16, 29, 44, 45, 55, 57, 58, 60, 64, 65, 65, 67, 68, 69, 69, "…", 385, 388, 393, 400, 403], "ζ = 1/2*": [30, 30, 31, 31, 54, 54, 54, 54, 61, 61, 65, 65, 66, 66, 69, 69, 73, 73, 74, 74, 76, 76, 76, 76, 79, 79, 80, 80, 83, 83, "…", 375, 375, 384, 384, 387, 387, 388, 388, 401, 401]}, "(0, 0, ζ)": {"ζ = 0": [0, 0, 0, 52, 52, 57, 59, 59, 60, 60, 62, 64, 65, 66, 67, 70, 71, "…", 383, 385, 389, 396, 399], "ζ = 1/4*": [18, 22, 34, 47, 55, 56, 56, 57, 61, 62, 63, 64, 64, 67, 67, "…", 383, 386, 389, 396, 399], "ζ = 1/2*": [34, 34, 41, 41, 58, 58, 61, 61, 62, 62, 62, 62, 65, 65, 68, 68, 69, 69, 72, 72, 73, 73, 73, 73, 78, 78, 80, 80, 81, 81, "…", 377, 377, 380, 380, 382, 382, 388, 388, 397, 397]}}, "density_of_states": {"bin_width_cm-1": 25, "percent_of_modes": [0, 2, 8, 13, 10, 10, 9, 7, 7, 3, 2, 6, 6, 5, 8, 5, 0]}, "mean_frequency_cm-1": 196, "mean_frequency_by_element_cm-1": {"Sr": 106, "Ga": 183, "S": 238}, "debye_temperature_of_the_mean_frequency_K": 376, "widest_gap_cm-1": 31, "branch_groups": [{"branches": 144, "range_cm-1": [0, 230], "kinetic_energy_percent": {"S": 44, "Sr": 33, "Ga": 24}}, {"branches": 8, "range_cm-1": [246, 260], "kinetic_energy_percent": {"S": 86}}, {"branches": 36, "range_cm-1": [291, 345], "kinetic_energy_percent": {"S": 80, "Ga": 20}}, {"branches": 28, "range_cm-1": [351, 403], "kinetic_energy_percent": {"S": 77, "Ga": 23}}], "zero_point_energy_meV_per_atom": 36.5, "vibrational_free_energy_meV_per_atom": {"50 K": 36, "100 K": 32, "200 K": 15, "298 K": -13, "600 K": -140, "1000 K": -368}, "vibrational_entropy_J_per_K_mol_atoms": {"50 K": 3.4, "100 K": 10.5, "200 K": 22.8, "298 K": 31.5, "600 K": 48.1, "1000 K": 60.6}, "isochoric_heat_capacity_J_per_K_mol_atoms": {"50 K": 6.7, "100 K": 14.1, "200 K": 20.7, "298 K": 22.8, "600 K": 24.4, "1000 K": 24.7}, "isochoric_specific_heat_at_298_K_J_per_g_K": 0.432, "mean_on_site_force_constant_N_per_m": {"Sr": 68, "Ga": 186, "S": 124}, "rms_displacement_along_one_axis_at_298_K_Å": {"Sr": 0.111, "Ga": 0.097, "S": 0.102}, "rms_displacement_along_one_axis_at_0_K_Å": {"Sr": 0.046, "Ga": 0.044, "S": 0.053}, "rms_displacement_by_axis_at_298_K_Å": {"Sr": {"a": 0.101, "b": 0.124, "c": 0.106}, "Ga": {"a": 0.1, "b": 0.096, "c": 0.096}, "S": {"a": 0.1, "b": 0.104, "c": 0.104}}}, "ground_state": {"method": "r²SCAN", "program": "dft", "energy_above_hull_meV_per_atom": 7, "magnetic_order": "none"}, "notes_on_the_results": {"notes": ["The zone's boundary is listed only where a wave doubles the cell. The softest mode there has 58% of its kinetic energy on Sr, 22% on S and 20% on Ga. Sr moves furthest."]}, "run_times": {"this_property": ["r²SCAN single point, 84 runs: from 30 s (72 atoms, 16 k-points) to 3.6 min (144 atoms, 2×2×2 k-mesh) on 16 vCPUs, summing to 2.2 h.", "r²SCAN DFPT permittivity and Born charges with their ground state (72 atoms, 8 k-points, further k-points of its own for the field's response): 2.4 min on 16 vCPUs (AMD EPYC).", "phonopy, phonon spectrum and thermal properties from given force constants (72 atoms): 35 s on 4 vCPUs (Intel Xeon).", "phonopy, phonon density of states from given force constants (72 atoms): 3 s on 4 vCPUs (Intel Xeon).", "phonopy, phonon dispersion from given force constants (72 atoms): 5 s on 4 vCPUs (Intel Xeon).", "Together these used 35 vCPU-hours."]}}